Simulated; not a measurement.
{"formula": "Sc3CoGa5", "space_group": "P-62m", "property": "dilute substitutional solute", "of": {"solute": "Au"}, "method": {"name": "r²SCAN supercell, relaxed in a fixed cell and corrected for its strain", "program": "dft", "known_error": "In pure non-magnetic metals, plain r²SCAN missed 22 measured heats of solution by 0.13 eV on average and up to 0.5, 32 changes of volume by 0.6 Å³ and up to 3.8, with transition metals' the worst, and 18 bindings with a vacancy by 0.07 eV and up to 0.2, and all three heats at saturation were 0.3 to 0.7 eV too high; no compound was checked."}, "notes": ["One atom of Au took the place of one of Co or Ga or Sc in a supercell of 54 atoms that repeats every 10.4 Å, and the atoms were relaxed in the fixed cell. Each of four unlike sites was calculated.", "An element's sites are numbered in the order in which the structure lists them."], "caution": "The crystal's structure or ground state is in some doubt; see the notes after the results.", "structure": {"cell": {"a": 6.574, "c": 4.014}, "sites": [["Sc", "3f", 0.403, 0, 0], ["Co", "1a", 0, 0, 0], ["Ga", "2d", "1/3", "2/3", 0.5], ["Ga", "3g", 0.7636, 0, 0.5]], "relaxed_in": "r²SCAN", "starting_structure": "a guess, made by putting other elements into another crystal's structure, and relaxing or resizing it with learned potentials"}, "values": {"replaces": "Co", "heat_of_solution_from_its_element_eV": -1.61, "chemical_potential_of_the_replaced_atom_for_that_heat_from_its_element_eV": -0.62, "heat_of_solution_at_saturation_eV": -0.57, "change_of_volume_Å3_per_solute_atom": 9.5}, "ground_state": {"method": "r²SCAN", "program": "dft", "energy_above_hull_meV_per_atom": 0, "magnetic_order": "none"}, "notes_on_the_results": {"notes": ["Its heat of solution on Co is −1.61 eV, counted from fcc Au (space group Fm-3m), so dissolving it gives off heat. That is for the growth of the host that favours the solute most, with a chemical potential, counted from the element at 0 K, of −0.62 eV for Co, in equilibrium with solid Sc₃Ga₅ from the Materials Project. The heat would be −0.75 eV on Ga1, −0.34 eV on Ga2 and 1.03 eV on Sc, in the growth that favours each. So those differences needn't be site preferences. The Au prefers the site of Co to that of Ga1 by 1.07 eV where the host is grown poorest in Co, the site of Co to that of Ga1 by 0.42 eV where it is poorest in Ga, and the site of Co to that of Ga1 by 1.26 eV where it is poorest in Sc. At saturation the heat on Co is −0.57 eV, with chemical potentials, counted from the elements at 0 K, of −0.89 eV for Au and −0.47 eV for Co, in equilibrium with solid ScGa₂ from the Materials Project and solid Sc₂AuGa₃ (structure by analogy). That heat depends on how stable solid Sc₂AuGa₃ really is, for which only a predicted structure was used. With little or no cost even then, it may dissolve far beyond the dilute limit, or form a compound that isn't listed.", "With the Au on Co, relaxing moves the nearest atoms: 6 Ga by 0.14 Å outwards; 3 Sc by 0.17 Å outwards. The Au stays on the site, and as nearest neighbours has 6 Ga at 2.68 Å and 3 Sc at 2.82 Å. By the cell's stress and the host's bulk modulus, each atom of Au would swell the crystal by 9.5 Å³, or 57% of a mean atom's volume. For the fixed cell's strain, 0.02 eV has been taken off its energy there. This state has no moments, and no run started with one on the solute.", "On Ga1 the Au would change the volume by +3.5 Å³, and has 3 Ga at 2.61 Å and 6 Sc at 2.85 Å. On Ga2 it would change the volume by +3.3 Å³, and has 4 Ga at 2.55 to 2.73 Å, 2 Co at 2.71 Å and 5 Sc at 3.05 Å. On Sc it would change the volume by −1.2 Å³, and has 10 Ga at 2.72 to 3.35 Å, 1 Co at 2.86 Å and 2 Sc at 3.22 Å.", "No site between the atoms was calculated. Each cell was relaxed again after the Au had been pushed 0.3 Å off its place, so that no symmetry could hold it. That gained no more than 0.02 eV. A lower form may still have been missed. Zero-point motion and the entropy of vibrations are left out.", "The remaining notes are on the crystal's structure and ground state.", "Learned potentials relaxed some other structures of this formula and put them higher, and DFT didn't calculate them, so one may still be lower."]}, "run_times": {"this_property": ["Choice of a supercell: 4 s on 16 vCPUs (AMD EPYC).", "r²SCAN single point, 11 runs: from 19 s (9 atoms, 1,050 k-points) to 13 min (54 atoms, 175 k-points, spin-polarised) on 16 vCPUs, summing to 30 min.", "r²SCAN relaxation in a fixed cell, 13 runs (54 atoms, 3×3×3 k-mesh): from 16 s (4 steps) to 5.1 min (spin-polarised, 6 steps) on 16 vCPUs, summing to 24 min.", "Together these used 14 vCPU-hours.", "Its runs, timed or not, include those on the perfect crystal, but not any shared ones behind its elements' energies and its competing phases."]}}